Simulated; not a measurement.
{"formula": "FeNi5Ir6", "space_group": "Immm", "property": "relaxed structure and formation energy", "method": {"name": "r²SCAN", "program": "our DFT code", "known_error": "On magnetic metals in our tests, it missed measured formation enthalpies by 0.08 eV per atom and volumes by 2% on average. Its competing phases and elements may have used any of our builds. Put on one zero, their energies agreed within 0.13 meV per atom in nine of ten, but about one magnetic run in fifty ended in another state."}, "notes": ["A learned potential took the relaxation's first steps, and DFT finished it. No distortion of lower symmetry was looked for, except any that an order of spins or orbitals brings, so the crystal may be unstable against one.", "The values with spin–orbit coupling rest on a further run, with no atom moved and the spins started along c. All the others leave it out. In our tests on six compounds, our DFT code and VASP differed by 0.01 eV per atom on average in the coupling's effect on the formation energy.", "The hull is built from a list of measured and predicted phases of these elements, in the same method. Most of those were relaxed by a learned potential and then loosely by DFT, which in a few left the potential's cell as it was.", "In our tests the cohesive energies of 22 transition metals missed by 0.4 eV per atom on average, and a compound carries its elements' errors in proportion.", "The states at the Fermi level are averaged over about 0.1 eV.", "A label such as Ni1 counts that element's sites, in the structure's order.", "The formation energy is relative to ferromagnetic bcc Fe, ferromagnetic fcc Ni and fcc Ir.", "Our list of phases has no other structure of this formula, so none was compared.", "r²SCAN puts the magnetic metals Cr, Fe and Co too low in energy beside many of their compounds, so one that has been made can seem unstable, most of all where that element is among its competing phases. In our tests, the formation energies of CoSb, Co₂P, Zr₂Co, HfCo₂, FeGe, FeSi and Cr₃Si lay about 0.1 to 0.2 eV per atom above measured ones, but those of Pt's alloys with Cr or Fe (CrPt₃, FePt, FePt₃ and Fe₃Pt) lay about as far below.", "r²SCAN can give a metal moments that are too large, or that the real one lacks, and can choose the wrong order."], "structure": {"cell": {"a": 3.771, "b": 7.08, "c": 11.307}, "sites": [["Fe", "2a", 0, 0, 0], ["Ni", "2d", 0.5, 0, 0.5], ["Ni", "4i", 0, 0, 0.3337], ["Ni", "4j", 0.5, 0, 0.1662], ["Ir", "4h", 0, 0.2485, 0.5], ["Ir", "8l", 0, 0.2503, 0.1676]], "relaxed_in": "r²SCAN", "before_relaxation": {"source": "a calculated one from the Alexandria database", "space_group": "Immm", "cell": {"a": 3.793, "b": 7.15, "c": 11.361}, "sites": [["Fe", "2a", 0, 0, 0], ["Ni", "2d", 0.5, 0, 0.5], ["Ni", "4i", 0, 0, 0.334], ["Ni", "4j", 0.5, 0, 0.1646], ["Ir", "4h", 0, 0.2501, 0.5], ["Ir", "8l", 0, 0.2496, 0.1669]]}}, "values": {"formation_energy_eV_per_atom": 0.007, "energy_above_hull_meV_per_atom": 63, "cohesive_energy_eV_per_atom": 5.88, "band_gap_eV": 0.0, "states_at_fermi_level_per_eV_per_atom": 0.84, "unenhanced_sommerfeld_coefficient_mJ_per_K2_per_mol_of_atoms": 1.99, "density_g_per_cm3": 16.53, "volume_Å3_per_atom": 12.58, "magnetic_order": "ferrimagnetic", "kind_of_order_is_decided_in_this_method": true, "net_moment_μB_per_formula_unit": 1.75, "formation_energy_with_spin_orbit_eV_per_atom": -0.006, "band_gap_with_spin_orbit_eV": 0.0, "states_at_fermi_level_with_spin_orbit_per_eV_per_atom": 0.89, "dimensions_of_bonding": 3, "is_polar": false, "nearest_neighbours_Å": {"Ni–Ir": 2.57, "Fe–Ir": 2.59}, "neighbours": {"Fe": "8 Ir at 2.59 Å and 4 Ni at 2.66 Å [cuboctahedron]", "Ni1": "8 Ir (4 at 2.58 and 4 at 2.59 Å) and 4 Ni at 2.66 Å [cuboctahedron]", "Ni2": "8 Ir (2 at 2.57 and 6 at 2.58 Å) and 4 Ni (2 at 2.66 and 2 at 2.67 Å) [cuboctahedron]", "Ni3": "8 Ir (2 at 2.58 and 6 at 2.59 Å), 2 Fe at 2.66 Å and 2 Ni at 2.67 Å [cuboctahedron]", "Ir1": "6 Ni (2 at 2.57, 2 at 2.58 and 2 at 2.59 Å), 2 Fe at 2.59 Å and 4 Ir at 2.67 Å [cuboctahedron]", "Ir2": "7 Ni (4 at 2.58 and 3 at 2.59 Å), 1 Fe at 2.59 Å and 4 Ir (2 at 2.65 and 2 at 2.67 Å) [cuboctahedron]"}, "shortest_distances_of_other_pairs_Å": {"Fe–Fe": 3.77}, "lowest_mixture_of_other_formulas": [{"formula": "NiIr", "space_group": "I4_1/amd", "share_of_atoms": 0.533, "formation_energy_eV_per_atom": -0.021, "structure_is_from": "Alexandria"}, {"formula": "FeIr7", "space_group": "Fm-3m", "share_of_atoms": 0.267, "formation_energy_eV_per_atom": -0.071, "structure_is_from": "Alexandria"}, {"formula": "FeNi3", "space_group": "Pm-3m", "share_of_atoms": 0.2, "formation_energy_eV_per_atom": -0.13, "structure_is_from": "the Materials Project"}], "energy_above_that_mixture_meV_per_atom": 63}, "run_times": {"relaxation_and_ground_state": ["The learned potential PET-OMat, first guess at the structure, which DFT may not use (12 atoms): 11 s on 4 vCPUs (AMD EPYC).", "Our DFT code, r²SCAN single point (12 atoms, 72 k-points, spin-polarised): 10 min on 4 vCPUs (Intel Xeon).", "Our DFT code, r²SCAN relaxation, 3 runs (spin-polarised): from 26 s (12 atoms, 288 k-points, 5 steps) to 89 s (24 atoms, 144 k-points, 6 steps) on 16 vCPUs (Intel Xeon), summing to 2.8 min.", "Our DFT code, r²SCAN single point (12 atoms, 288 k-points, light settings): 26 s on 4 vCPUs (Intel Xeon).", "Our DFT code, r²SCAN single point, 11 runs (spin-polarised): from 12 s (12 atoms, 432 k-points, light settings) to 1.8 min (24 atoms, 288 k-points, light settings) on 16 vCPUs, summing to 9.1 min.", "Our DFT code, r²SCAN single point with band energies (12 atoms, 540 k-points, bands at 233 k-points, spin-polarised): 47 s on 16 vCPUs (Intel Xeon).", "Our DFT code, r²SCAN single point with density of states (12 atoms, 135 k-points, 1,080-point k-mesh for the density of states, spin-polarised): 44 s on 16 vCPUs (Intel Xeon).", "Our DFT code, r²SCAN+SOC single point with density of states (12 atoms, 135 k-points, 1,080-point k-mesh for the density of states): 86 s on 16 vCPUs (Intel Xeon).", "Together these used 4.7 vCPU-hours."]}}